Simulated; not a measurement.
{"property": "binding energies and charge levels of a defect pair", "host": "germanium", "formula": "Ge", "space_group": "Fd-3m", "defect": "Si on a site of Ge next to a vacancy of Ge", "symbol": "Si_Ge–v_Ge", "method": "The defects' values and the gaps are calculated by DFT, and not measured. The main ones are the hybrid HSE06's, with r²SCAN's beside them where those were obtained. The program is the DFT code, a plane-wave PAW code, at 420 eV, with one mean-value k-point in each supercell. In every functional the cell is held at r²SCAN's lattice, and the host's sites and the distances between them are r²SCAN's. At each charge r²SCAN relaxed many starts in the small cell (sites, bonds made or broken, spins and random moves), and the best of those in the main cell. HSE06 then relaxed the best few at the charges that might be stable, with further starts where a carrier might settle on one atom. In the main cell the lowest states' energies add r²SCAN's change from that k-point to a 2×2×2 mesh. Charged cells have Kumagai and Oba's correction (Phys. Rev. B 89, 195205), by our own code, with the static permittivity. Band edges are the perfect crystal's in the same functional, a hybrid's from a coarse mesh plus r²SCAN's change to a fine one, and they aren't shifted to the measured gap. As a check of the size, r²SCAN's lowest structures were relaxed again in the large cell. There is no spin–orbit coupling, dispersion term or vibrational energy. Each run's spin is collinear and fixed. Open shells with no net spin were tried only on dangling bonds in a covalent crystal, or where some moments had turned over by themselves. Holes on separate anions were mostly tried only with parallel spins, so their net spin is undecided.", "known_error": "Against 60 measured levels of pairs, most of them in Si and none a deep one in an oxide, this method's HSE06 missed by 0.09 eV on average and by at most 0.42, so close levels or spins may be in the wrong order, and 14 of the 60 came out metastable or at or beyond a band's edge. Against 18 measured binding energies HSE06 missed by 0.21 eV on average and by at most 0.74, nearly always binding too strongly. Other functionals' values weren't checked against measurements. Levels in wide-gap oxides and nitrides are probably less sure, since they move with the share of exact exchange. The large cell moved about 95% of r²SCAN's levels and bindings by 0.09 eV or less, though it tends to move a layered host's further. Searching 61 defects again, with three times the random moves, found a lower state in HSE06 for 5 of them, by 0.2 to 0.5 eV, and at 7 of 183 stable charges.", "definitions": "The two parts are nearest neighbours of their kinds of site, and an interstitial lies beside its partner or on an atom beside it. A binding energy is the separate parts' energy less the pair's, so it's positive where they attract. At a fixed charge the parts share it in the cheapest way that their counted states allow, which may leave a hole (h⁺) or an electron (e⁻) to the crystal. At a given Fermi level each has its own stable charge, and electrons come and go at that level. A neutral defect is the lowest of its neutral state and its charged ones with their carriers given to the crystal, at the band's edge or self-trapped. Each charge has the lowest sites, shape and spin that were found for it, so a level may join states on unlike sites. Levels are thermodynamic. Stable charges, structures and unlabelled values are HSE06's. A level at or just beyond an edge is of a localised state, and may lie inside the real gap, above all where HSE06's is too narrow. Another functional's values are for the same charges, from its own valence band, and may lie outside its own gap. They're left out where no such state was obtained in it, or its lowest isn't counted. A state isn't counted if a carrier has over 30% of its weight spread on the far half of the atoms, so shallow, hydrogen-like levels are missing, and such a donor or acceptor shows as charged across the gap. Nor is one in which the host breaks down at an extreme charge, by joining its anions with more holes than the parts bring or by further atoms leaving their sites, though most that have a milder charge's shape do count, as do most pairs with v_O at +2. Such states weren't searched in full. A state's energy is its cell's less the perfect cell's, with its electrons exchanged at the valence band's top and no reservoir for its atoms. Its nearest atoms are in Å from its middle. An atom's moment is the spin in its share of the cell, which can be a neighbour's dangling bond's. A small v is a vacancy.", "notes_with_values_in_HSE06_unless_they_name_another_method": ["Some of these results are doubtful; see the notes after them."], "band_gap_eV": {"HSE06": 0.75, "r2SCAN": 0.35}, "binding_energies": {"at_fixed_charge": [{"reaction": "Si_Ge(0) + v_Ge(0) → Si_Ge–v_Ge(0)", "binding_eV": {"HSE06": -0.21}}, {"reaction": "Si_Ge(0) + v_Ge(-1) → Si_Ge–v_Ge(-1)", "binding_eV": {"HSE06": -0.24, "r2SCAN": -0.24, "r2SCAN_in_the_large_cell": -0.22}}, {"reaction": "Si_Ge(0) + v_Ge(-2) → Si_Ge–v_Ge(-2)", "binding_eV": {"HSE06": -0.26, "r2SCAN": -0.26, "r2SCAN_in_the_large_cell": -0.23}}, {"reaction": "Si_Ge(0) + v_Ge(-3) → Si_Ge–v_Ge(-3)", "binding_eV": {"HSE06": -0.23, "r2SCAN": -0.23, "r2SCAN_in_the_large_cell": -0.21}}], "by_fermi_level_in_HSE06": [{"fermi_level": "the valence band's top", "reaction": "Si_Ge(0) + v_Ge(0) → Si_Ge–v_Ge(0)", "binding_eV": {"HSE06": -0.21}}, {"fermi_level": "mid-gap", "reaction": "Si_Ge(0) + v_Ge(-2) → Si_Ge–v_Ge(-2)", "binding_eV": {"HSE06": -0.26}}, {"fermi_level": "the conduction band's bottom", "reaction": "Si_Ge(0) + v_Ge(-4) → Si_Ge–v_Ge(-3) + e⁻", "binding_eV": {"HSE06": -0.27}}], "between_neutral_defects_in_HSE06": {"binding_eV": {"HSE06": -0.21}, "with_their_carriers_in_the_crystal": []}}, "stable_charges_in_HSE06": [0, -1, -2, -3], "charge_transition_levels": [{"transition": "(0/-1)", "above_valence_band_eV": {"HSE06": 0.2}, "below_conduction_band_in_HSE06_eV": 0.55}, {"transition": "(-1/-2)", "above_valence_band_eV": {"HSE06": 0.34, "r2SCAN": 0.26, "r2SCAN_in_the_large_cell": 0.25}, "below_conduction_band_in_HSE06_eV": 0.4}, {"transition": "(-2/-3)", "above_valence_band_eV": {"HSE06": 0.55, "r2SCAN": 0.43, "r2SCAN_in_the_large_cell": 0.37}, "below_conduction_band_in_HSE06_eV": 0.19}], "levels_at_or_just_beyond_an_edge_in_HSE06": [{"transition": "(-3/-4)", "above_valence_band_eV": {"HSE06": 0.76}, "below_conduction_band_in_HSE06_eV": -0.01}], "parts_alone": {"Si_Ge": {"stable_charges_in_HSE06": [0], "charge_transition_levels": []}, "v_Ge": {"stable_charges_in_HSE06": [0, -1, -2, -3, -4], "charge_transition_levels": [{"transition": "(0/-1)", "above_valence_band_eV": {"HSE06": 0.17, "r2SCAN": 0.11, "r2SCAN_in_the_large_cell": 0.1}, "below_conduction_band_in_HSE06_eV": 0.58}, {"transition": "(-1/-2)", "above_valence_band_eV": {"HSE06": 0.33, "r2SCAN": 0.24, "r2SCAN_in_the_large_cell": 0.24}, "below_conduction_band_in_HSE06_eV": 0.42}, {"transition": "(-2/-3)", "above_valence_band_eV": {"HSE06": 0.58, "r2SCAN": 0.46, "r2SCAN_in_the_large_cell": 0.39}, "below_conduction_band_in_HSE06_eV": 0.17}, {"transition": "(-3/-4)", "above_valence_band_eV": {"HSE06": 0.71, "r2SCAN": 0.59, "r2SCAN_in_the_large_cell": 0.55}, "below_conduction_band_in_HSE06_eV": 0.04}], "levels_at_or_just_beyond_an_edge_in_HSE06": [{"transition": "(+1/0)", "above_valence_band_eV": {"HSE06": -0.02, "r2SCAN": -0.18, "r2SCAN_in_the_large_cell": -0.07}, "below_conduction_band_in_HSE06_eV": 0.77}]}}, "states": [{"method": "HSE06, with r²SCAN's change to the finer mesh in its energy", "charge": 2, "stable_for_fermi_levels_eV": null, "net_spin_μB": 0, "structure": "One Si lies 0.30 Å from a 4-fold site of Ge, with 3 Ge at 2.39 Å. A 4-fold site of Ge is empty, 2.76 Å from the Si.", "energy_eV": {"HSE06": 7959.361}, "of_which_Kumagai_Oba_correction_eV": 0.035}, {"method": "HSE06, with r²SCAN's change to the finer mesh in its energy", "charge": 1, "stable_for_fermi_levels_eV": null, "net_spin_μB": 1, "structure": "One Si lies on a 4-fold site of Ge, with 3 Ge at 2.41 Å. A 4-fold site of Ge is empty, 2.42 Å from the Si. Its largest moments, in μB, are 0.52 on Si.", "energy_eV": {"HSE06": 7959.033}, "of_which_Kumagai_Oba_correction_eV": -0.048}, {"method": "HSE06, with r²SCAN's change to the finer mesh in its energy", "charge": 0, "stable_for_fermi_levels_eV": [0.0, 0.2], "net_spin_μB": 0, "structure": "One Si lies 0.40 Å from a 4-fold site of Ge, with 3 Ge at 2.42 to 2.52 Å. A 4-fold site of Ge is empty, 2.13 Å from the Si.", "energy_eV": {"HSE06": 7958.971}, "of_which_Kumagai_Oba_correction_eV": 0, "nearest_atoms": ["Si 0.57 0.57 -0.70", "Ge -1.65 -1.65 -0.64", "Ge -1.76 0.55 2.07", "Ge 0.55 -1.76 2.07", "Ge -0.51 2.21 -2.12", "Ge 2.21 -0.51 -2.12", "Ge 2.08 2.08 0.63"], "next_state_found": {"method": "HSE06, with r²SCAN's change to the finer mesh in its energy", "higher_by_eV": {"HSE06": 0.06}, "net_spin_μB": 0, "structure": "One Si lies on a 4-fold site of Ge, with 3 Ge at 2.41 to 2.44 Å. A 4-fold site of Ge is empty, 2.26 Å from the Si."}}, {"method": "HSE06, with r²SCAN's change to the finer mesh in its energy", "charge": -1, "stable_for_fermi_levels_eV": [0.2, 0.34], "net_spin_μB": 1, "structure": "One Si lies on a 4-fold site of Ge, with 3 Ge at 2.42 Å. A 4-fold site of Ge is empty, 2.33 Å from the Si. Its largest moments, in μB, are 0.42 on Si.", "energy_eV": {"HSE06": 7959.174}, "of_which_Kumagai_Oba_correction_eV": 0.157, "nearest_atoms": ["Si 0.68 -0.67 0.67", "Ge 0.49 1.80 -1.80", "Ge -2.00 1.76 0.44", "Ge -2.01 -0.45 -1.77", "Ge 2.13 -2.11 -0.63", "Ge 2.13 0.63 2.11", "Ge -0.63 -2.11 2.11"], "next_state_found": {"method": "HSE06, with r²SCAN's change to the finer mesh in its energy", "higher_by_eV": {"HSE06": 0.02}, "net_spin_μB": 3, "structure": "One Si lies on a 4-fold site of Ge, with 3 Ge at 2.42 Å. A 4-fold site of Ge is empty, 2.30 Å from the Si. Its largest moments, in μB, are 0.42 on Si, 0.31 on Ge, 0.29 on Ge and 0.29 on Ge."}}, {"method": "HSE06, with r²SCAN's change to the finer mesh in its energy", "charge": -2, "stable_for_fermi_levels_eV": [0.34, 0.55], "net_spin_μB": 2, "structure": "One Si lies on a 4-fold site of Ge, with 3 Ge at 2.43 Å. A 4-fold site of Ge is empty, 2.24 Å from the Si. Its largest moments, in μB, are 0.36 on Si, 0.20 on Ge and 0.20 on Ge.", "energy_eV": {"HSE06": 7959.518}, "of_which_Kumagai_Oba_correction_eV": 0.426, "nearest_atoms": ["Si -0.65 -0.65 -0.65", "Ge 1.76 1.77 -0.49", "Ge -0.52 1.80 1.85", "Ge 1.80 -0.53 1.86", "Ge -2.12 -2.12 0.60", "Ge 0.61 -2.11 -2.12", "Ge -2.11 0.62 -2.12"], "next_state_found": {"method": "HSE06, with r²SCAN's change to the finer mesh in its energy", "higher_by_eV": {"HSE06": 0.01}, "net_spin_μB": 0, "structure": "One Si lies 0.54 Å from a 4-fold site of Ge, with 5 Ge at 2.45 to 3.10 Å. A 4-fold site of Ge is empty, 1.94 Å from the Si."}}, {"method": "HSE06, with r²SCAN's change to the finer mesh in its energy", "charge": -3, "stable_for_fermi_levels_eV": [0.55, 0.75], "net_spin_μB": 1, "structure": "One Si lies on a 4-fold site of Ge, with 3 Ge at 2.43 to 2.44 Å. A 4-fold site of Ge is empty, 2.18 Å from the Si. Its largest moments, in μB, are 0.32 on Si.", "energy_eV": {"HSE06": 7960.073}, "of_which_Kumagai_Oba_correction_eV": 0.811, "nearest_atoms": ["Si -0.63 -0.63 -0.63", "Ge 1.73 1.72 -0.48", "Ge -0.55 1.78 1.71", "Ge 1.79 -0.55 1.72", "Ge -2.12 -2.12 0.59", "Ge -2.12 0.60 -2.12", "Ge 0.61 -2.12 -2.11"], "next_state_found": {"method": "HSE06, with r²SCAN's change to the finer mesh in its energy", "higher_by_eV": {"HSE06": 0.04}, "net_spin_μB": 1, "structure": "One Si lies 0.44 Å from a 4-fold site of Ge, with 3 Ge at 2.45 to 2.46 Å. A 4-fold site of Ge is empty, 2.02 Å from the Si. Its largest moments, in μB, are 0.18 on Ge and 0.12 on Ge."}}, {"method": "HSE06, with r²SCAN's change to the finer mesh in its energy", "charge": -4, "stable_for_fermi_levels_eV": null, "net_spin_μB": 0, "structure": "One Si lies 0.52 Å from a 4-fold site of Ge, with 6 Ge at 2.47 to 3.13 Å. A 4-fold site of Ge is empty, 1.94 Å from the Si.", "energy_eV": {"HSE06": 7960.83}, "of_which_Kumagai_Oba_correction_eV": 1.312}], "search": {"charges_tried": [-6, -5, -4, -3, -2, -1, 0, 1, 2, 3, 4], "r2SCAN_relaxations_in_the_small_cell": 514, "r2SCAN_relaxations_in_the_main_cell": 119, "HSE06_relaxations": 24}, "host_crystal": {"lattice": "relaxed in r²SCAN", "primitive_cell_Å": ["0.0000 2.8377 -2.8377", "-2.8373 -2.8377 0.0000", "0.0000 2.8377 2.8377"], "atoms_Å": ["Ge -2.1280 0.7094 -2.1283", "Ge -0.7093 2.1283 2.1283"], "static_permittivity_in_r2SCAN_xx_yy_zz": [17.6, 17.6, 17.6], "supercells": {"small": {"atoms": 64, "nearest_image_Å": 11.3}, "main": {"atoms": 216, "nearest_image_Å": 17.0, "matrix": [[3, 6, 3], [3, 0, 3], [3, 0, -3]], "k_point": [0.23, -0.23, -0.25]}, "large": {"atoms": 440, "nearest_image_Å": 23.7}}}, "notes_on_the_results": {"notes_with_values_in_HSE06_unless_they_name_another_method": ["Si_Ge–v_Ge(0) has another spin within 0.1 eV, so its spin is undecided.", "Si_Ge–v_Ge(-1) has another spin within 0.1 eV, so its spin is undecided.", "Si_Ge–v_Ge(-2) has another spin within 0.1 eV, so its spin is undecided.", "Si_Ge–v_Ge(-4) was, in r²SCAN, 0.24 eV lower with its parts further apart, which isn't counted.", "v_Ge(0) has another spin within 0.1 eV, so its spin is undecided.", "v_Ge(-1) has another spin within 0.1 eV, so its spin is undecided.", "v_Ge(-2) has another spin within 0.1 eV, so its spin is undecided."]}, "run_times": ["search of many r²SCAN relaxations, four at a time, in the small cell, 15 runs (63 to 64 atoms): 444 to 2,724 s each on 16 vCPUs (AMD EPYC).", "r²SCAN relaxation, in the main cell: 79 s on 32 vCPUs (AMD EPYC).", "r²SCAN relaxation, in the main cell, 122 runs: 6 to 33 s each on one H100.", "HSE06 band edges, in the primitive cell (2 atoms): 10 s on 32 vCPUs (AMD EPYC).", "r²SCAN band edges, in the primitive cell, 2 runs (2 atoms): 6 to 20 s each on 32 vCPUs (AMD EPYC).", "HSE06 relaxation, in the main cell, 25 runs: 16 to 87 s each on one H100.", "r²SCAN single point, in the main cell on 2×2×2 k-points: 239 s on 32 vCPUs (AMD EPYC).", "r²SCAN single point, in the main cell on 2×2×2 k-points, 39 runs: 10 to 26 s each on one H100.", "r²SCAN single point, in the main cell, 17 runs: 5 to 8 s each on one H100.", "r²SCAN relaxation, in the large cell, 7 runs: 14 to 71 s each on one H100."]}